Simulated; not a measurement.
{"title": "A matched pair for the selective deposition of HfO₂: Hf(NMe₂)₄, with HexSH as the inhibitor, on W(110) and on Si₃N₄", "precursor": "Hf(NMe₂)₄ [tetrakis(dimethylamido)hafnium]", "inhibitor": "HexSH [hexanethiol]", "co-reactant": "H₂O [water]", "series": ["Selective deposition: each precursor, after HexSH [hexanethiol], on two surfaces. The first is bare W(110), and the second is amorphous Si₃N₄ with 4.3 NH₂ and 4.3 NH per nm²", "Selective deposition: Hf(NMe₂)₄ [tetrakis(dimethylamido)hafnium], after each inhibitor, on two surfaces. The first is bare W(110), and the second is amorphous Si₃N₄ with 4.3 NH₂ and 4.3 NH per nm²"], "method": "Plane-wave PAW DFT, on periodic slabs. Learned potentials quenched any glass and proposed the poses and paths, and r²SCAN+rVV10 refined the lowest, so it gives the structures, bond lengths and charges. The other functionals' energies are single points on those structures, with hybrids only where the slab has a gap. A lower pose or path may exist, and only a few sorts of first reaction were searched. On a layer those were up to three sorts at what is left of the surface, and one attack on the inhibitor.", "known_errors": "Such calculations failed our test of whether they predict a measured selectivity. A kinetic rule, which we fixed beforehand, turned their energies into a call of growth on one surface, on the other, or with no selectivity. It was right for 22 of 50 published cases (44%), where always saying “no selectivity” is right for 25. Of the 25 selective cases it got 6 and had 3 backwards, and it called 9 of the other 25 selective. Where all the functionals agreed it was right for 19 of 38. On 24 further cases it got 11, as does that same guess. This tests the slabs, the energies and that rule together, and says nothing of any one energy's accuracy. The simpler comparisons of rates that are given here weren't tested themselves, and neither they nor the methods' agreement should be read as a forecast of whether or where a film grows. Each surface is one small, ideal patch, which is taken to stay as it is. A rate is that of the most reactive site that was found, however scarce, so a face with few such sites can seem as reactive as one with many. Steps, grain boundaries, dirt, later reactions, the precursor's decomposition in the gas and the growth of nuclei are left out, so a ratio of first steps' rates isn't a film's selectivity. This method's transition states missed our check against measurements: r²SCAN+rVV10 put 18 of 19, mostly of small molecules on silicon and metals, lower against the gas than experiments do, and was off by 0.38 eV on average (76% of their mean size, or 3.7 decades in a rate at 250 °C), and rev-vdW-DF2 by 0.30 eV (59%). A second check judged r²SCAN+rVV10's mean errors by pass marks that we fixed beforehand. Its measurements are mostly of small molecules, and its desorptions mostly of weakly bound ones, near 200 K. The 55 free-energy barriers to desorption from metals were 22% off, mostly too high, which passes, but is no better than guessing one value for all (rev-vdW-DF2 was 30% off, mostly too low, and misses). Without Au and Ag r²SCAN+rVV10's error is 32%, which would miss. The 31 on bare oxides and graphite were 18% off, which passes (rev-vdW-DF2 was 29% off, and misses). The 20 prefactors of desorption were 1.5 decades off, mostly too high, which only just passes, but is no better than guessing one value for all. The 16 free-energy barriers to a first reaction on metals were 26% off, mostly too low, which misses (rev-vdW-DF2 was 26% off, mostly too low, and misses). The 14 free-energy barriers to a layer's decomposition on metals were 51% off, mostly too high, which misses, and is no better than guessing one value for all (rev-vdW-DF2 was 50% off, and misses). The worst was four times too high, in a perfect layer that left its fragments no free site, and 3 more layers gave no value. The 10 chances that a precursor reacts at a collision were 4.2 decades off, too high in 8, which misses, and is no better than guessing one value for all (rev-vdW-DF2 was 4.0 decades off, too high in 8, and misses). About half of those references are our estimates from the dose that saturates a face, whereas the calculation is for its best site. The 12 chances that H₂ or CH₄ reacts at a collision with a metal were 1.6 decades off, too high in 12, which passes (rev-vdW-DF2 was 1.0 decades off, too high in 10, and passes). The 43 full layers' densities were 27% off, which misses. On metals the outcome was right for 42 of 43 molecules that react on heating, and 18 of 27 that leave whole, which misses. Another 5 of its slowest cases hadn't ended. No rate was checked for a precursor of Mo, Ru or Hf, on a native oxide, or for any precursor on a layer. The Si₃N₄ slab isn't in its lowest form. The values here count from the slab as it was prepared, unless they say otherwise.", "definitions": "Energies are electronic ones, in eV, with no zero-point term. A binding energy, a top and a reaction energy count from the surface and the molecule apart, and are negative where they lie lower. A reaction's top is its highest saddle, or what stands in for one, and its products may lie higher still. Its barrier is that top above the whole molecule's bound state, as it's given. No barrier was searched between that state and the gas or a path's start, so the desorption barrier is taken as the binding's size. A reaction's values are those of the site where its path was followed, and its product may lie lower at another. A table of the fastest reaction's rates takes each method's own fastest at each temperature. But on a layer each reaction's way in from the gas was followed too, and gives the top where it's the harder step. A layer's loss counts from the intact layer, with any co-reactant apart. It's that of one of the better-held molecules, so a weaker one may go sooner, and the last ones later. A method that has no value for it is given r²SCAN+rVV10's in the fates. Those and the uptakes are a freshly dosed layer's, before any co-reactant. A star marks what is bound to the surface, and ·H a molecule or ligand that has taken up a hydrogen.", "rates": {"about": "Rates are by transition-state theory, from each named method's energies on r²SCAN+rVV10's structures, with a value for each temperature. The spread is the range of the methods' logarithms. rev-vdW-DF2 and optB88-vdW are close kin, so their agreement shows little. Gases are ideal, with their translation, rigid rotation, symmetry number and spin. Calculated vibrations are r²SCAN+rVV10's harmonic ones, of the whole molecule and of the surface's light atoms that it engages. A small imaginary one counts as real, and any under 50 cm⁻¹ is raised to that. Estimated vibrations come from a rule of ours, which turns a gas's rigid motions into soft vibrations and is fitted to calculated ones, so their prefactors are only typical ones. On 919 calculated states, most of them outside that fit, it misses the free energy's thermal part by 12% on average (about 13-fold in a rate at 280 °C), and by far more with bulky ligands, so it's shifted to match a like calculated state where there is one. For a bulky precursor that is bonded or reacting on an insulator's layer, that shift instead comes from fits of ours to how tightly its structure is held, made on about 4,000 calculated states. With each face left out in turn, they miss those states' thermal part by 5% on average (about threefold in a rate at 250 °C). They're less sure in the most crowded states, and at a top that is no saddle. On a conductor's layer the same fits are used, and are less sure, since they were made on insulators. They're corrected there by half of their mean miss on the clean face, for that precursor or else for others. Every site is taken to cover 0.2 nm², to match the calculated one, to ignore its neighbours and to trap each molecule that strikes it while it's empty. Desorption follows from that by detailed balance. “At once” marks a constant over kT/h, about 10¹³ s⁻¹, where this theory fails and no spread is given. A reaction's rate is how fast an unreacted site is converted for good, if that were its only reaction. A product can fall back until its by-product leaves, or until a further step uses it up, which is assumed to take a second. Only the time that a site spends unreacted is counted, so a rate can exceed that step's. A reaction with no barrier, whose product lies below the bound molecule, is taken straight from the gas, with no wait as that molecule, so its rate is an upper limit. A layer's group that leaves as a molecule counts as lost only once it's in the gas. An H atom that splits off an arriving molecule on a metal is assumed not to return. The rate includes the wait for a molecule, so it can't exceed the collisions, and methods that all reach that limit may still differ on the barrier. Tunnelling, other conformers and a weakly bound molecule's free gliding are left out, so the spread isn't the whole error. These are single steps on an ideal face, and not rates of growth.", "celsius": [150, 250, 350], "pressures_Pa": {"precursor": 10, "inhibitor": 100, "co-reactant": 100}}, "surfaces": {"W(110)": {"is": "bare W(110)", "work_function_eV": {"r²SCAN+rVV10": 4.99}}, "Si₃N₄": {"is": "amorphous Si₃N₄ with 4.3 NH₂ and 4.3 NH per nm²", "note": "This is one patch of 1.2 nm² of one glass, whose sites differ from each other and from other patches'. Its top has tetrahedra that share an edge, which may be unusually reactive.", "slab's_band_edges_from_the_vacuum_eV": {"r²SCAN+rVV10": {"highest_filled": -4.53, "lowest_empty": -0.76}, "HSE06-D3(BJ)": {"highest_filled": -5.15, "lowest_empty": -0.75}}}}, "precursor_on_the_clean_surfaces": {"W(110)": {"cell": "1.13 nm², 64 atoms before the gas, 3×3 k-points and 510 eV", "whole_molecule": {"held_by": "3 bonds between its Hf and the face's W and 3 bonds between its N and the face's W", "shortest_distances_Å": {"its Hf to the face's W": 2.97, "its N to the face's W": 2.3}, "its_most_stretched_bond": "Hf–N, by 7%", "bader_charge_of_the_bound_molecule_e": -0.37, "binding_energy_eV": {"r²SCAN+rVV10": -4.02, "rev-vdW-DF2": -3.41, "optB88-vdW": -3.36, "spread": "0.66 eV (16%)"}, "vibrations": "calculated", "desorption": {"log10_prefactor_per_second_at_250_C": 23.8, "log10_rate_constant_per_second": {"r²SCAN+rVV10": [-23.7, -14.6, -8.5], "rev-vdW-DF2": [-16.6, -8.8, -3.6], "optB88-vdW": [-15.9, -8.3, -3.2], "spread": [7.8, 6.3, 5.3]}}}, "fastest_reaction_by_r²SCAN+rVV10_at_250_C": {"equation": "Hf(NMe₂)₄ → C₈H₂₃HfN₄* + H*, by C–H scission", "sort": "scission of one of its C–H bonds", "lengths_at_its_top_Å": {"C–H, parting": 1.48}, "bader_charge_of_the_gas's_atoms_at_its_end_e": -1.24, "reaction_energy_eV": {"r²SCAN+rVV10": -4.89, "rev-vdW-DF2": -4.13, "optB88-vdW": -3.96, "spread": "0.93 eV (19%)"}, "vibrations": "calculated", "log10_prefactor_per_second_at_250_C": 13.2}, "other_reactions": [{"equation": "Hf(NMe₂)₄ → Hf(NMe₂)₃* + NMe₂*", "doubts": ["Some of these results are doubtful; see the notes after them."], "r²SCAN+rVV10": {"reaction_energy_eV": -4.24}, "notes_on_the_results": {"doubts": ["At 250 °C its product mostly falls back.", "One of its bonds parts where no saddle was located, so its saddle is that of another stage."]}}]}, "Si₃N₄": {"cell": "1.16 nm², 105 atoms before the gas, 1×1 k-points and 510 eV", "doubts": ["Some of these results are doubtful; see the notes after them."], "whole_molecule": {"held_by": "1 bond between its N and the face's Si and 2 bonds between its Hf and the face's N", "shortest_distances_Å": {"its N to the face's Si": 1.94, "its Hf to the face's N": 2.43}, "its_most_stretched_bond": "Hf–N, by 20%", "bader_charge_of_the_bound_molecule_e": -0.08, "binding_energy_eV": {"r²SCAN+rVV10": -1.25, "rev-vdW-DF2": -0.98, "optB88-vdW": -1.29, "HSE06-D3(BJ)": -1.34, "ωB97M-V": -1.46, "spread": "0.48 eV (38%)"}, "vibrations": "calculated", "desorption": {"log10_prefactor_per_second_at_250_C": 23.6, "log10_rate_constant_per_second": {"r²SCAN+rVV10": [10.5, 13.0, "at once"], "rev-vdW-DF2": ["at once", "at once", "at once"], "optB88-vdW": [9.9, 12.6, "at once"], "HSE06-D3(BJ)": [9.3, 12.1, "at once"], "ωB97M-V": [7.9, 10.9, 13.0]}}}, "fastest_reaction_by_r²SCAN+rVV10_at_250_C": {"equation": "N–H* + Hf(NMe₂)₄ → N–Hf(NMe₂)₃* + HNMe₂", "doubts": ["Some of these results are doubtful; see the notes after them."], "sort": "exchange of its NMe₂ with the face's N–H", "lengths_at_its_top_Å": {"N–H, parting": 1.32, "H–N, forming": 1.27, "Hf–N, forming": 2.56}, "reaction_energy_with_the_by_product_in_the_gas_eV": {"r²SCAN+rVV10": -0.33, "rev-vdW-DF2": -0.21, "optB88-vdW": -0.4, "HSE06-D3(BJ)": -0.52, "ωB97M-V": -0.39, "spread": "0.31 eV (94%)"}, "the_same_with_the_product_settled_to_a_lower_form_which_the_rates_do_not_use_eV": {"r²SCAN+rVV10": -1.11, "rev-vdW-DF2": -0.92, "optB88-vdW": -1.14, "HSE06-D3(BJ)": -1.28, "ωB97M-V": -1.27, "spread": "0.36 eV (32%)"}, "desorption_barrier_of_the_by_product_eV": {"r²SCAN+rVV10": 0.65, "rev-vdW-DF2": 0.51, "optB88-vdW": 0.64, "HSE06-D3(BJ)": 0.53, "ωB97M-V": 0.73, "spread": "0.22 eV (34%)"}, "vibrations": "calculated", "log10_prefactor_per_second_at_250_C": 13.1, "notes_on_the_results": {"doubts": ["A neighbouring proton served, and at the path's end its group hasn't got the reacting group's own in return.", "On its path the molecule comes near its periodic image, so the values include that contact."]}}, "other_reactions": [{"equation": "Hf(NMe₂)₄ → HfC₈H₂₄N₄*, with new covalent bonds, with further changes of bonds", "doubts": ["Some of these results are doubtful; see the notes after them."], "r²SCAN+rVV10": {"reaction_energy_eV": -2.14}, "notes_on_the_results": {"doubts": ["Bonds other than its own changed too, and the energies include that.", "Its reaction energy is that of a lower form of the product, to which no way was calculated."]}}], "notes_on_the_results": {"doubts": ["The bound molecule has a bond far longer than in the gas (Hf–N, by 20%), so it's only loosely called whole."]}}}, "inhibitor_on_the_clean_surfaces": {"W(110)": {"cell": "1.13 nm², 64 atoms before the gas, 3×3 k-points and 510 eV", "whole_molecule": {"held_by": "2 bonds between its S and the face's W", "shortest_distances_Å": {"its S to the face's W": 2.42}, "bader_charge_of_the_bound_molecule_e": -0.26, "binding_energy_eV": {"r²SCAN+rVV10": -2.35, "rev-vdW-DF2": -2.02, "optB88-vdW": -2.01, "spread": "0.34 eV (14%)"}, "vibrations": "calculated", "desorption": {"log10_prefactor_per_second_at_250_C": 19.0, "log10_rate_constant_per_second": {"r²SCAN+rVV10": [-8.3, -3.1, 0.4], "rev-vdW-DF2": [-4.4, 0.1, 3.1], "optB88-vdW": [-4.3, 0.2, 3.2], "spread": [4.0, 3.3, 2.8]}}}, "fastest_reaction_by_r²SCAN+rVV10_at_250_C": {"equation": "HexSH → C₆H₁₃S* + H*, by S–H scission", "doubts": ["Some of these results are doubtful; see the notes after them."], "sort": "scission of its S–H bond", "bader_charge_of_the_gas's_atoms_at_its_end_e": -1.13, "vibrations": "calculated", "notes_on_the_results": {"doubts": ["No barrier was found on the path to its product, so its rate is an upper limit."]}}, "other_reactions": [{"equation": "HexSH → C₆H₁₃S* + H*, by C–H scission", "doubts": ["Some of these results are doubtful; see the notes after them."], "notes_on_the_results": {"doubts": ["Its reaction energy is that of a lower form of the product, to which no way was calculated."]}}]}, "Si₃N₄": {"cell": "1.16 nm², 105 atoms before the gas, 1×1 k-points and 510 eV", "whole_molecule": {"held_by": "1 hydrogen bond between its H and the face's N and 1 hydrogen bond between its S and the face's H", "shortest_distances_Å": {"its H to the face's N": 2.12, "its S to the face's H": 2.48}, "bader_charge_of_the_bound_molecule_e": -0.03, "binding_energy_eV": {"r²SCAN+rVV10": -0.86, "rev-vdW-DF2": -0.8, "optB88-vdW": -1.03, "HSE06-D3(BJ)": -1.02, "ωB97M-V": -0.9, "spread": "0.23 eV (27%)"}, "vibrations": "calculated", "desorption": {"log10_prefactor_per_second_at_250_C": 17.9, "log10_rate_constant_per_second": {"r²SCAN+rVV10": [8.8, 10.5, 11.7], "rev-vdW-DF2": [9.4, 11.1, 12.1], "optB88-vdW": [6.8, 8.9, 10.3], "HSE06-D3(BJ)": [6.9, 9.0, 10.4], "ωB97M-V": [8.2, 10.1, 11.3], "spread": [2.6, 2.2, 1.8]}}}, "fastest_reaction_by_r²SCAN+rVV10_at_250_C": {"equation": "NH₂* + HexSH → C₆H₁₃S* + NH₃", "sort": "condensation of its S–H with the face's N–H group", "lengths_at_its_top_Å": {"S–H, parting": 2.35, "H–N, forming": 1.02, "Si–S, forming": 2.83}, "reaction_energy_with_the_by_product_in_the_gas_eV": {"r²SCAN+rVV10": -0.37, "rev-vdW-DF2": -0.38, "optB88-vdW": -0.53, "HSE06-D3(BJ)": -0.55, "ωB97M-V": -0.42, "spread": "0.18 eV (49%)"}, "desorption_barrier_of_the_by_product_eV": {"r²SCAN+rVV10": 0.55, "rev-vdW-DF2": 0.52, "optB88-vdW": 0.58, "HSE06-D3(BJ)": 0.56, "ωB97M-V": 0.54, "spread": "0.06 eV (11%)"}, "vibrations": "calculated", "log10_prefactor_per_second_at_250_C": 11.5}, "other_reactions": [{"equation": "HexSH → C₆H₁₃S* + H*, by S–H scission, opening one of the face's Si–N bonds", "notes_on_the_results": {"doubts": ["At 250 °C its product mostly falls back."]}}]}}, "inhibitor_layers": {"W(110)": {"form": "a layer of C₆H₁₃S from HexSH, held by S–W bonds (HexSH → C₆H₁₃S* + ½ H₂)", "molecules_in_the_cell": 9, "molecules_per_nm2": 6.1, "height_Å": 10.6, "bonds_to_the_face": {"S–W": {"for_each_molecule": 2.9, "mean_Å": 2.48}}, "share_of_the_face_hidden_from_above": 0.99, "widest_opening_from_above_Å": 0.3, "widest_opening_with_one_missing_Å": 3.1, "energy_of_adding_the_first_eV": {"r²SCAN+rVV10": -3.06, "rev-vdW-DF2": -2.76, "optB88-vdW": -2.78, "spread": "0.30 eV (10%)"}, "loss_by_heat": {"equation": "C₆H₁₃S* → C₆H₁₃* + S*", "doubts": ["Some of these results are doubtful; see the notes after them."], "vibrations": "calculated and estimated", "notes_on_the_results": {"doubts": ["By r²SCAN+rVV10 at 250 °C its product mostly falls back, so its rate of crossing is an upper limit on its decomposing by this path.", "In C₆H₁₃S* → C₆H₁₃* + S* nothing was followed to the gas. Its products lie where the path ended, which may be far above their lowest places. So the molecule may decompose nearly as fast as it crosses that top.", "The layer is crowded, in that its weakest molecule gains 0.6 eV less than a lone one in r²SCAN+rVV10. Any one molecule's loss can relieve that, so a fast loss may only thin the layer."]}}, "loss_by_H₂O": {"equation": "C₆H₁₃S* + H₂O → HexSH + OH*", "doubts": ["Where a top has no imaginary vibration, its softest one is taken as the reaction's.", "Some of these results are doubtful; see the notes after them."], "note": "In r²SCAN+rVV10 its top is crossed far faster than this, and the rate is set by the escape of what leaves.", "reaction_energy_with_the_by_product_in_the_gas_eV": {"rev-vdW-DF2": 2.12, "optB88-vdW": 2.35}, "vibrations": "calculated", "notes_on_the_results": {"doubts": ["A stretch of its way has no located saddle, and a higher one may lie there.", "Its top has no imaginary vibration among the atoms that were moved, so it's very flat, or needs more of the face to move.", "Its saddle is very loose, or another motion's.", "This is of H₂O's binding. The face has rearranged under the bound molecule, in that 1 of its W–S bonds parted. The binding includes that, and no barrier to it was searched for.", "The layer is crowded, in that its weakest molecule gains 0.6 eV less than a lone one in r²SCAN+rVV10. Any one molecule's loss can relieve that, so a fast loss may only thin the layer."]}}}, "Si₃N₄": {"form": "a layer of C₆H₁₃S and H from HexSH, held by S–Si bonds, in which each molecule has opened one of the face's own bonds (HexSH → C₆H₁₃S* + H*)", "doubts": ["Some of these results are doubtful; see the notes after them."], "molecules_in_the_cell": 3, "molecules_per_nm2": 2.6, "height_Å": 6.6, "bonds_to_the_face": {"S–Si": {"for_each_molecule": 1.0, "mean_Å": 2.17}}, "share_of_the_face_hidden_from_above": 0.83, "widest_opening_from_above_Å": 3.3, "widest_opening_with_one_missing_Å": 3.1, "face's_protons_left_in_the_cell": {"N–H": 18}, "energy_of_adding_the_first_eV": {"r²SCAN+rVV10": -1.61, "rev-vdW-DF2": -1.46, "optB88-vdW": -1.68, "HSE06-D3(BJ)": -1.76, "ωB97M-V": -1.62, "spread": "0.30 eV (19%)"}, "notes_on_the_results": {"doubts": ["By r²SCAN+rVV10 this form wouldn't be taken up in 100 s at 100 Pa and then stay for a second, between 100 and 300 °C, so the layer may not form.", "Its first molecule's energy is -1.61 eV in r²SCAN+rVV10, where the separate calculation of its reactions on the clean face gave -0.88, at another site or in another pose or cell."]}}}, "precursor_on_a_full_layer": {"W(110)": {"note": "These take the layer as given, though r²SCAN+rVV10 doesn't show it to stay at 150 or 250 or 350 °C.", "cell": "1.48 nm², with 264 atoms in the slab and its layer, 2×2 k-points and a cutoff of 510 eV", "whole_molecule": {"held_by": "no bond or hydrogen bond, going by distances", "shortest_distances_Å": {"its H to an inhibitor's H": 2.25}, "height_of_its_Hf_above_the_undisturbed_layer's_highest_heavy_atom_Å": 4.2, "bader_charge_of_the_bound_molecule_e": 0.01, "binding_energy_eV": {"r²SCAN+rVV10": -0.52, "rev-vdW-DF2": -0.45, "optB88-vdW": -0.71, "spread": "0.26 eV (50%)"}, "vibrations": "estimated", "desorption": {"log10_rate_constant_per_second": {"r²SCAN+rVV10": ["at once", "at once", "at once"], "rev-vdW-DF2": ["at once", "at once", "at once"], "optB88-vdW": [12.0, "at once", "at once"]}}}}, "Si₃N₄": "It wasn't calculated, since this layer isn't shown to stay at any of these temperatures, by any of the methods."}, "precursor_on_a_layer_with_one_molecule_missing": {"W(110)": {"note": "These take the layer as given, though r²SCAN+rVV10 doesn't show it to stay at 150 or 250 or 350 °C.", "cell": "1.48 nm², with 244 atoms in the slab and its layer, 2×2 k-points and a cutoff of 510 eV", "whole_molecule": {"held_by": "no bond or hydrogen bond, going by distances", "shortest_distances_Å": {"its H to an inhibitor's H": 2.07}, "height_of_its_Hf_above_the_undisturbed_layer's_highest_heavy_atom_Å": 2.6, "bader_charge_of_the_bound_molecule_e": 0.02, "binding_energy_eV": {"r²SCAN+rVV10": -0.75, "rev-vdW-DF2": -0.68, "optB88-vdW": -1.03, "spread": "0.35 eV (47%)"}, "vibrations": "estimated", "desorption": {"log10_prefactor_per_second_at_250_C": 19.1, "log10_rate_constant_per_second": {"r²SCAN+rVV10": [11.5, 12.9, "at once"], "rev-vdW-DF2": [12.4, "at once", "at once"], "optB88-vdW": [8.2, 10.3, 11.7], "spread": [4.2, null, null]}}}, "notes_on_the_results": {"doubts": ["The search met a form of the layer that lies 0.29 eV below the one that it was given, and its energies count from that."]}}, "Si₃N₄": "It wasn't calculated, since this layer isn't shown to stay at any of these temperatures, by any of the methods."}, "comparison": {"about": "These are calculated steps on ideal slabs, and no forecast of whether or where a film grows, even where the methods agree. A rule that we built on such steps called 22 of 50 published cases of selective deposition rightly (44%), where always saying “no selectivity” gets 25. What follows comes from the same states as the rates above. The precursor's uptake is how often an empty site gains it for at least a second. Where the bound molecule stays that long, every collision is assumed to count, less any that a calculated saddle before that state turns back. Otherwise it's the collisions times the chance of its likeliest reaction that leaves its central atom there. It has a range where a product can fall back or carry that atom off, or where the whole molecule, if it ignored its neighbours, would fill most sites but leaves within a second, as the further step that uses that state up takes a second or no time. Where r²SCAN+rVV10 has a by-product leave within that second, its calculated exit is the further step, and gives no range. By our own criterion the inhibitor stays where a lone molecule takes the layer's form within 100 s at 100 Pa, and then can't return to the gas within a second. A form that loses an H to a metal, or an acidic one to a bare metallic nitride's N or a metal's adsorbed O (whose hop to the metal is assumed), stays instead unless it's over 0.2 eV uphill in free energy, with that H adsorbed or gone as H₂ at 0.1 Pa, and always where we lack the H's energy. The layer is then taken to be complete, unless heat removes one of its molecules, or takes one over the top of a scission on a metal (other than a β hydrogen's), within a second, which may only thin it, and the precursor then has no rate. Nor has it where a form that wouldn't last crosses such a top, or loses one of two fragments other than H, sooner than it returns to the gas. Otherwise, where no form stays the surface is taken to be clean, though a few molecules may still break there, and where only another form does, whose layer wasn't calculated, the precursor has no rate. A layer is full by our own cut-off on what a further molecule gains, and a missing molecule's site is as it was before the inhibitor came. Further bonds, cross-links and reactions of a molecule's leftover ligands are left out, and only a few sorts of loss were searched. A form that has given off a by-product is assumed not to return, though on a hydroxylated oxide it might, by taking a neighbouring OH's proton.", "the_inhibitor's_fate": {"W(110)": {"r²SCAN+rVV10": ["thins or decomposes", "thins or decomposes", "thins or decomposes"], "rev-vdW-DF2": ["thins or decomposes", "thins or decomposes", "thins or decomposes"], "optB88-vdW": ["thins or decomposes", "thins or decomposes", "thins or decomposes"]}, "Si₃N₄": {"r²SCAN+rVV10": ["has no known fate (its layer's energies and a lone molecule's disagree)", "has no known fate (its layer's energies and a lone molecule's disagree)", "doesn't stay"], "rev-vdW-DF2": ["has no known fate (its layer's energies and a lone molecule's disagree)", "has no known fate (its layer's energies and a lone molecule's disagree)", "doesn't stay"], "optB88-vdW": ["has no known fate (its layer's energies and a lone molecule's disagree)", "has no known fate (its layer's energies and a lone molecule's disagree)", "stays in another form"], "HSE06-D3(BJ)": ["has no known fate (its layer's energies and a lone molecule's disagree)", "has no known fate (its layer's energies and a lone molecule's disagree)", "doesn't stay"], "ωB97M-V": ["doesn't stay by the paths that were found", "doesn't stay by the paths that were found", "doesn't stay"]}}, "log10_of_the_precursor's_uptake_on_W(110)_over_that_on_Si₃N₄": {"without the inhibitor": {"r²SCAN+rVV10": [0.8, 2.3, 3.5], "rev-vdW-DF2": [3.5, 4.9, 5.8], "optB88-vdW": [0.3, 1.9, 3.3], "spread": [3.2, 3.0, 2.5]}}, "at_250_C": {"without the inhibitor": "By r²SCAN+rVV10, on W(110) the precursor binds by 4.0 eV and stays, and is assumed to be taken up at every collision, which is an upper limit, as any barrier on its way in is left out. On Si₃N₄ the precursor is taken up by reacting (N–H* + Hf(NMe₂)₄ → N–Hf(NMe₂)₃* + HNMe₂), at about 10^2 s⁻¹. Its calculated uptake is at least tenfold faster on W(110) by all 3 methods. It's over 1 s⁻¹ on both by r²SCAN+rVV10 and optB88-vdW."}}, "run_times": {"about": "Measured hours of all the calculations that this pair draws on, most of which other records share. A card is a GPU.", "programs": ["dft", "dft", "PET-MAD-S 1.6.0", "dft-python", "simple-dftd3 1.7"], "r²SCAN+rVV10": {"core_hours": 1622.04}, "rev-vdW-DF2": {"core_hours": 213.5}, "optB88-vdW": {"core_hours": 218.06}, "HSE06-D3(BJ)": {"core_hours": 1.61, "card_hours": 0.11}, "ωB97M-V": {"core_hours": 3.15, "card_hours": 0.2}, "searches, and other runs": {"core_hours": 769.34, "card_hours": 0.23}}}